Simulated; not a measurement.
{"formula": "ZrRh4Al5", "space_group": "P4/mmm", "property": "optical response and colour of a metal", "method": {"name": "r²SCAN", "program": "dft", "known_error": "In our tests on 21 metals, its reflectance near 633 nm missed the measured one by 4 percentage points in the median, but by 19 to 28 in copper, TiN and AuAl₂, and in an earlier test by 38 in VN."}, "notes": ["The spectrum is that of independent particles, without local fields or spin–orbit coupling. The free electrons' damping isn't calculated, but taken as 0.1 eV. The transitions between bands are smeared by 0.1 eV, and their lifetimes, which would smooth peaks and dips, are left out.", "A reflectance is a flat surface's at normal incidence, and the colour is that of its mirror reflection in daylight. They and ε are means over polarisations. The film is free-standing and has that mean ε, and the sunlight is AM1.5G. The sphere is far smaller than the wavelength, and a value for a range is a mean over photon energy.", "The lowest plasmon is taken as the first energy at which ε₁ rises through zero with an ε₂ under 2, or under 5 if that zero is sharp. The strongest peak of energy loss can lie far higher. Over 8 eV ε₁ often grazes zero, so the plasmon can be many eV wide, and another zero could have counted. Its energy hasn't been tested against measurement."], "structure": {"cell": {"a": 2.979, "c": 16.152}, "sites": [["Zr", "1a", 0, 0, 0], ["Rh", "2g", 0, 0, 0.2228], ["Rh", "2g", 0, 0, 0.4079], ["Al", "1d", 0.5, 0.5, 0.5], ["Al", "2h", 0.5, 0.5, 0.1303], ["Al", "2h", 0.5, 0.5, 0.3142]], "relaxed_in": "r²SCAN", "starting_structure": "a calculated one from the Alexandria database"}, "values": {"unscreened_plasma_energy_of_free_electrons_eV": 3.77, "least_unscreened_plasma_energy_over_polarisations_eV": 3.44, "polarisation_of_plasmon_and_onset": "across c", "lowest_plasmon_eV": 19.33, "interband_onset_eV": null, "reflectance_percent": {"450 nm": 45, "550 nm": 49, "633 nm": 55, "650 nm": 56}, "permittivity_at_633_nm": {"ε1": -3.5, "ε2": 17}, "interband_ε2": {"0.5 eV": 51, "0.75 eV": 45, "1 eV": 36, "1.25 eV": 29, "1.5 eV": 25, "2 eV": 16, "3 eV": 11, "5 eV": 6.6}, "plasmonic_quality_−ε1/ε2_at_633_nm": 0.21, "colour_CIELAB": {"L*": 76, "a*": 2, "b*": 5, "C*": 6}, "sunlight_absorbed_by_an_opaque_piece_percent": 43, "daylight_through_a_10_nm_film_percent": 30, "width_of_hyperbolic_range_eV": 0.0, "absorption_of_a_small_sphere_in_water_um2_per_um3": {"400 to 700 nm": 19, "700 to 1350 nm": 5.4}, "mean_interband_ε2_from_800_to_2500_nm": 37}, "ground_state": {"method": "r²SCAN", "program": "dft", "energy_above_hull_meV_per_atom": 26, "magnetic_order": "none"}, "notes_on_the_results": {"notes": ["The free electrons' plasma energy is 3.77 eV (3.9 across c and 3.4 along c). The plasmon is given for light polarised across c, where the crystal conducts best. That polarisation's ε₁ first rises through zero at 2.23 eV, but with an ε₂ of 13 that is too damped to count as a plasmon. The lowest zero that is sharp, or has little loss, is the plasmon at 19.33 eV.", "Up to 8 eV, the mean ε₂ of the transitions between bands has a local peak of 7.6 at 6.5 eV. For light polarised across c, the ε₂ of the transitions between bands is already over 1 at 0.3 eV, the lowest energy that is looked at, so no onset is given. A clear window, in which it stays under 1 just above the plasmon, is looked for only where the plasmon lies under 5 eV.", "At 633 nm, depending on the polarisation, it reflects 53% across c and 59% along c, a contrast of 6 points.", "The absorption of a small sphere of it in water has no strong, clear peak between 0.5 and 5 eV, but rises to 63 μm² per μm³ by 5 eV. The sphere's plasmon needs ε₁ near −3.5 and a small ε₂.", "From 3.92 eV to 4.79 eV, ε₁ is negative for one polarisation and positive for another, and that is the widest of several such stretches. But to count as hyperbolic it has to be larger in size than ε₂ in both, and no such range is 0.05 eV wide. Within that stretch it comes nearest at 4.16 eV, where ε is −1.9 + 10i across c and 1.5 + 8.4i along c."]}, "run_times": {"this_property": ["r²SCAN single point with independent-particle optics (10 atoms, 400 k-points, 119 bands, k·p interpolation between the k-points): 74 s on 4 vCPUs (AMD EPYC)."]}}